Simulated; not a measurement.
{"formula": "Y4GeSiC", "space_group": "Cmcm", "property": "relaxed structure and formation energy", "method": {"name": "r²SCAN", "program": "dft", "known_error": "On alloys and other crystals with few anions or none in our tests, it missed measured formation enthalpies by 0.05 eV per atom and volumes by 1.5% on average. Its competing phases and elements may have used any of our builds. Put on one zero, their energies agreed within 0.13 meV per atom in nine of ten, but about one magnetic run in fifty ended in another state."}, "notes": ["A learned potential took the relaxation's first steps, and DFT finished it. No distortion of lower symmetry was looked for, except any that an order of spins or orbitals brings, so the crystal may be unstable against one.", "The hull is built from a list of measured and predicted phases of these elements, in the same method. Most of those were relaxed by a learned potential and then loosely by DFT, which in a few left the potential's cell as it was.", "In our tests the cohesive energies of 22 transition metals missed by 0.4 eV per atom on average, and a compound carries its elements' errors in proportion.", "The states at the Fermi level are averaged over about 0.1 eV.", "A label such as Y1 counts that element's sites, in the structure's order.", "Our list of phases has no other structure of this formula, so none was compared."], "structure": {"cell": {"a": 6.617, "b": 15.158, "c": 6.618}, "sites": [["Y", "4c", 0, 0.0814, 0.25], ["Y", "4c", 0, 0.418, 0.25], ["Y", "8d", 0.25, 0.25, 0], ["Ge", "4c", 0, 0.6125, 0.25], ["Si", "4c", 0, 0.8867, 0.25], ["C", "4c", 0, 0.25, 0.25]], "relaxed_in": "r²SCAN", "before_relaxation": {"source": "a calculated one from the Alexandria database", "space_group": "Cmcm", "cell": {"a": 6.636, "b": 15.176, "c": 6.63}, "sites": [["Y", "4c", 0, 0.0808, 0.25], ["Y", "4c", 0, 0.418, 0.25], ["Y", "8d", 0.25, 0.25, 0], ["Ge", "4c", 0, 0.6126, 0.25], ["Si", "4c", 0, 0.886, 0.25], ["C", "4c", 0, 0.2497, 0.25]]}}, "values": {"formation_energy_eV_per_atom": -0.738, "energy_above_hull_meV_per_atom": 45, "cohesive_energy_eV_per_atom": 5.4, "band_gap_eV": 0.0, "states_at_fermi_level_per_eV_per_atom": 0.07, "unenhanced_sommerfeld_coefficient_mJ_per_K2_per_mol_of_atoms": 0.17, "density_g_per_cm3": 4.69, "volume_Å3_per_atom": 23.71, "magnetic_order": "none", "dimensions_of_bonding": 3, "is_polar": false, "nearest_neighbours_Å": {"Y–C": 2.34, "Y–Ge": 2.95, "Y–Si": 2.95}, "neighbours": {"Y1": "1 C at 2.55 Å, 3 Si (1 at 2.95 and 2 at 3.34 Å), 2 Ge at 3.34 Å and 4 Y at 3.46 Å", "Y2": "1 C at 2.55 Å, 3 Ge (1 at 2.95 and 2 at 3.34 Å), 2 Si at 3.34 Å and 4 Y at 3.46 Å", "Y3": "2 C at 2.34 Å (180° apart), 2 Si at 3.13 Å, 2 Ge at 3.13 Å and 8 Y (4 at 3.31 and 4 at 3.46 Å)", "Ge": "9 Y (1 at 2.95, 4 at 3.13 and 4 at 3.34 Å)", "Si": "9 Y (1 at 2.95, 4 at 3.13 and 4 at 3.34 Å)", "C": "6 Y (4 at 2.34 and 2 at 2.55 Å) [CY₆ octahedron]"}, "lowest_mixture_of_other_formulas": [{"formula": "Y15Ge9C", "space_group": "P6_3mc", "share_of_atoms": 0.397, "formation_energy_eV_per_atom": -0.936, "structure_is_by_analogy": true}, {"formula": "Y15Si9C", "space_group": "P6_3mc", "share_of_atoms": 0.397, "formation_energy_eV_per_atom": -0.794, "structure_is_by_analogy": true}, {"formula": "Y3C4", "space_group": "P4/mnc", "share_of_atoms": 0.178, "formation_energy_eV_per_atom": -0.475, "structure_is_from": "the Materials Project"}, {"formula": "Y2C", "space_group": "R-3m", "share_of_atoms": 0.029, "formation_energy_eV_per_atom": -0.418, "structure_is_from": "the Materials Project"}], "energy_above_that_mixture_meV_per_atom": 45}, "notes_on_the_results": {"notes": ["The formation energy is relative to hcp Y (ferromagnetic in r²SCAN, unlike the real metal; the moments lower that metal by about 40 meV per Y atom), diamond Ge, diamond Si and graphite.", "No lower state came from starting with parallel spins.", "It has no gap, as the valence and conduction bands overlap, by at least 0.45 eV."]}, "run_times": {"relaxation_and_ground_state": ["The learned potential PET-MAD, first guess at the structure, which DFT may not use (14 atoms): 18 s on 4 vCPUs (AMD EPYC).", "r²SCAN single point, 2 runs (14 atoms): 13 s (120 k-points, light settings) and 20 s (36 k-points, spin-polarised) on 4 vCPUs (Intel Xeon).", "r²SCAN single point, 3 runs (14 atoms): from 8 s to 12 s (both of those: 120 k-points, spin-polarised, light settings) on 16 vCPUs, summing to 30 s.", "r²SCAN relaxation (14 atoms, 120 k-points, 6 steps): 10 s on 16 vCPUs (AMD EPYC).", "r²SCAN single point with band energies, 4 runs (14 atoms, 144 k-points): from 12 s (bands at 26 k-points) to 23 s (bands at 420 k-points) on 16 vCPUs, summing to 67 s.", "Together these used 32 vCPU-minutes."]}}